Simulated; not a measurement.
{"formula": "PtAu2F8", "space_group": "P2_1/c", "property": "electric field gradients and quadrupole couplings", "method": {"name": "r²SCAN", "program": "dft", "known_error": "These runs use the DFT code's usual PAW data, as the ground state did."}, "notes": ["The gradients are for atoms at rest. Vzz is the tensor's principal value of largest size. A coupling is the size of eQVzz/h, for the isotope's tabulated quadrupole moment Q (Stone, IAEA, INDC(NDS)-0833, 2021). A site's number counts its element's sites in the structure's order.", "Spin–orbit coupling is left out, which can move the gradients at and beside Pt and Au. In our tests it moved some heavy elements' by next to nothing, and Bi's in Bi₂Se₃ by over half.", "The gradients are those of the magnetic state, whose order, uneven filling of the orbitals or slight distortion can give a site a gradient or an asymmetry that the structure's symmetry forbids. Where it makes a site's atoms differ, the largest is given. An NQR line leaves out the hyperfine field of that order, which would split it.", "The remaining notes are on the crystal's structure and ground state.", "With spin–orbit coupling a gap in r²SCAN is usually too narrow, so it needn't be nearer the real one than the gap without.", "r²SCAN can choose the wrong magnetic order, or give one to a crystal that really has none."], "caution": "Some of these results are doubtful; see the notes after them.", "structure": {"cell": {"a": 4.736, "b": 11.649, "c": 7.131, "beta": 130.16}, "sites": [["Pt", "2a", 0, 0, 0], ["Au", "4e", 0.2643, 0.187, 0.5204], ["F", "4e", 0.0868, 0.5992, 0.3199], ["F", "4e", 0.0838, 0.1292, 0.8664], ["F", "4e", 0.4235, 0.7271, 0.1622], ["F", "4e", 0.5168, 0.5165, 0.794]], "relaxed_in": "r²SCAN", "starting_structure": "a guess, made by putting other elements into another crystal's structure, and relaxing or resizing it with learned potentials"}, "values": {"sites": {"Pt": {"Vzz_1e21_V_per_m2": null}, "Au": {"Vzz_1e21_V_per_m2": -22.6, "asymmetry": 0.16, "Vzz_axis": "at 90° to its shortest bond (to F)", "isotope": "197Au", "quadrupole_coupling_size_MHz": 299, "highest_NQR_line_MHz": 150}, "F1": {"Vzz_1e21_V_per_m2": 22.8, "asymmetry": 0.42}, "F2": {"Vzz_1e21_V_per_m2": 21.8, "asymmetry": 0.33}, "F3": {"Vzz_1e21_V_per_m2": 18.1, "asymmetry": 0.41}, "F4": {"Vzz_1e21_V_per_m2": 20.9, "asymmetry": 0.51}}}, "ground_state": {"method": "r²SCAN", "program": "dft", "energy_above_hull_meV_per_atom": 56, "magnetic_order": "ferromagnetic"}, "notes_on_the_results": {"notes": ["In 10²¹ V/m², Vzz comes out as +4.61 (asymmetry 0.91) at Pt. That isn't given as a value, since it's what is left of large parts that cancel, on which our codes have disagreed.", "By Löwdin's projections in the DFT code, Au's d orbitals hold 9.24 electrons, and dxy + dx²−y² − (dxz + dyz)/2 − dz² is −0.56, with z along the axis of Vzz. These counts move charge from anions to cations, so they compare only between sites with like neighbours, and to about 0.03 electron. A positive imbalance makes Vzz more positive, but uneven p orbitals, which aren't counted, often outweigh it.", "The gradient at Au is less sure than the known error says. Those of linear gold(I) were 11 to 38% too small, and those of square-planar gold(III) up to 1.9 mm/s off, most of all where the measured one is near zero.", "Where the asymmetry is near 1, Vzz's sign and axis say little.", "The remaining notes are on the crystal's structure and ground state.", "Without a U, the gap in r²SCAN of a compound with moments on an open d shell can be several times too narrow."]}, "run_times": {"this_property": ["r²SCAN single point with electric field gradients (22 atoms, 120 k-points, spin-polarised): 93 s on 4 vCPUs (Intel Xeon).", "r²SCAN single point (22 atoms, 120 k-points, spin-polarised): 47 s on 16 vCPUs (AMD EPYC).", "Together these used 19 vCPU-minutes."]}}